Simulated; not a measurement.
{"formula": "TaB2", "space_group": "P6/mmm", "property": "dilute substitutional solute", "of": {"solute": "C", "on_the_site_of": "B"}, "method": {"name": "r²SCAN supercell, relaxed in a fixed cell and corrected for its strain", "program": "dft", "known_error": "In pure non-magnetic metals, plain r²SCAN missed 22 measured heats of solution by 0.13 eV on average and up to 0.5, 32 changes of volume by 0.6 Å³ and up to 3.8, with transition metals' the worst, and 18 bindings with a vacancy by 0.07 eV and up to 0.2, and all three heats at saturation were 0.3 to 0.7 eV too high; no compound was checked."}, "notes": ["One atom of C took the place of one of B in a supercell of 81 atoms that repeats every 9.3 Å, and the atoms were relaxed in the fixed cell.", "No site between the atoms was calculated. Each relaxation kept its starting symmetry, so a lower form with less would have been missed. Zero-point motion and the entropy of vibrations are left out.", "Only the kinds of vacancy beside the solute were calculated, and the host's commonest may be another.", "The values leave out spin–orbit coupling."], "values": {"replaces": "B", "heat_of_solution_from_its_element_eV": 2.59, "chemical_potential_of_the_replaced_atom_for_that_heat_from_its_element_eV": -0.46, "heat_of_solution_at_saturation_eV": 2.7, "change_of_volume_Å3_per_solute_atom": -0.8, "strongest_binding_with_a_neighbouring_vacancy_eV": 0.86, "that_vacancy_is_of": "B"}, "structure": {"cell": {"a": 3.09, "c": 3.306}, "sites": [["Ta", "1a", 0, 0, 0], ["B", "2d", "1/3", "2/3", 0.5]], "relaxed_in": "r²SCAN", "starting_structure": "a measured one from the Crystallography Open Database"}, "ground_state": {"method": "r²SCAN", "program": "dft", "energy_above_hull_meV_per_atom": 65, "magnetic_order": "none"}, "notes_on_the_results": {"notes": ["Its heat of solution on B is 2.59 eV, counted from graphite (space group P6_3/mmc). That is for the growth of the host that favours the solute most, with a chemical potential, counted from the element at 0 K, of −0.46 eV for B, in equilibrium with solid Ta₃B₄ from the Materials Project. At saturation the heat on B is 2.70 eV, with chemical potentials, counted from the elements at 0 K, of −0.12 eV for C and −0.46 eV for B, in equilibrium with solid Ta₅B₁₂ from our own calculations and solid Ta₇B₄C₄ (structure by analogy). That heat depends on how stable solid Ta₅B₁₂ and solid Ta₇B₄C₄ really are, for which only a predicted structure was used. The higher that is, the less dissolves there. The other elements' sites weren't calculated, and may be cheaper. The host lies 65 meV per atom above its competing phases, which set the chemical potentials. Its own atoms' are on average that much higher, and one element's may be several times that, which would shift the heats.", "Relaxing moves the nearest atoms: 3 B by 0.07 Å inwards on average. By the cell's stress and the host's bulk modulus, each atom of C would shrink the crystal by 0.8 Å³, or 8% of a mean atom's volume. No moment was put on the solute.", "Its binding energy with a vacancy of B at 1.78 Å is 0.86 eV, so they attract. There the C, which is on B, moves 0.07 Å away from the empty site. That is counted from the solute and the vacancy in cells of their own, with every cell corrected for its strain."]}, "run_times": {"this_property": ["Choice of a supercell: 3 s on 16 vCPUs (AMD EPYC).", "r²SCAN single point, 3 runs (3 atoms, 7,938 k-points): 9 to 10 s each on 4 vCPUs, summing to 29 s.", "r²SCAN single point, 6 runs: from 43 s (80 atoms, 3×3×3 k-mesh, spin-polarised) to 4.0 min (80 atoms, 294 k-points) on 16 vCPUs (AMD EPYC), summing to 9.7 min.", "r²SCAN relaxation in a fixed cell, 6 runs (3×3×3 k-mesh): from 27 s (81 atoms, 4 steps) to 64 s (80 atoms, 5 steps) on 16 vCPUs (AMD EPYC), summing to 3.9 min.", "Together these used 3.6 vCPU-hours.", "Its runs, timed or not, include those on the perfect crystal, but not any shared ones behind its elements' energies and its competing phases."]}}